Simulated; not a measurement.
{"formula": "Fe3Ni3Si2", "space_group": "Pmmm", "property": "Bader charges", "method": {"name": "r²SCAN, with Bader's analysis of the density", "program": "our DFT code", "known_error": "In our tests on over 100 crystals, our DFT code's and VASP's mean charges of an element differed by 0.01 e in the median, and by about 0.3 e at most, in perchlorates, where our DFT code's match a calculation with all the electrons."}, "notes": ["Sites are numbered by element in the order of the structure's list, and are given only where an element's atoms differ by 0.05 e or more.", "A Bader charge is not an oxidation state: in a salt it's usually smaller, and in an alloy it also counts how the atoms share the space.", "Our own script averages the atoms' charges, and gives any maximum of the density on a bond between two like atoms of a non-metal or metalloid to those atoms.", "Electrons between the atoms, as in an electride, count as an atom's unless the density has a maximum there.", "The remaining notes are on the crystal's structure and ground state.", "r²SCAN puts the magnetic metals Cr, Fe and Co too low in energy beside many of their compounds, so one that has been made can seem unstable, most of all where that element is among its competing phases.", "r²SCAN can give a metal moments that are too large, or that the real one lacks, and can choose the wrong order."], "caution": "The crystal's structure or ground state is in some doubt; see the notes after the results.", "structure": {"cell": {"a": 3.436, "b": 3.648, "c": 7.02}, "sites": [["Fe", "1a", 0, 0, 0], ["Fe", "2s", 0.5, 0, 0.2488], ["Ni", "1c", 0, 0, 0.5], ["Ni", "1f", 0.5, 0.5, 0], ["Ni", "1h", 0.5, 0.5, 0.5], ["Si", "2r", 0, 0.5, 0.2568]], "relaxed_in": "r²SCAN", "starting_structure": "a calculated one from the Materials Project"}, "values": {"mean_charges_e": {"Fe": 0.26, "Ni": -0.31, "Si": 0.07}, "charges_of_unlike_sites_e": {"Ni1": -0.22, "Ni2": -0.37, "Ni3": -0.34}, "mean_basin_volumes_Å3": {"Fe": 10.3, "Ni": 11.0, "Si": 12.1}}, "ground_state": {"method": "r²SCAN", "program": "our DFT code", "energy_above_hull_meV_per_atom": 73, "magnetic_order": "antiferromagnetic"}, "notes_on_the_results": {"notes": ["The remaining notes are on the crystal's structure and ground state.", "Another structure of this formula, one built by analogy with a form of Fe₃Co₃Si₂, in space group R3m, lies 21 meV per atom below the crystal."]}, "run_times": {"this_property": ["Our DFT code, r²SCAN single point with Bader charges (16 atoms, 504 k-points, spin-polarised): 42 s on 16 vCPUs (AMD EPYC)."]}}